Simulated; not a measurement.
{"formula": "CdSnSbP", "space_group": "I2_12_12_1", "property": "electric field gradients and quadrupole couplings", "method": {"name": "r²SCAN+rVV10", "program": "dft", "known_error": "In our tests on 74 crystals, 83 quadrupole couplings of various elements lay typically 10% from the measured ones, and within 25% four times in five, though small ones can be far off."}, "notes": ["The gradients are for atoms at rest. Vzz is the tensor's principal value of largest size. A coupling is the size of eQVzz/h, for the isotope's tabulated quadrupole moment Q (Stone, IAEA, INDC(NDS)-0833, 2021).", "Spin–orbit coupling is left out, which can move the gradients at and beside Sn and Sb. In our tests it moved some heavy elements' by next to nothing, and Bi's in Bi₂Se₃ by over half."], "caution": "The crystal's structure or ground state is in some doubt; see the notes after the results.", "values": {"sites": {"Cd": {"Vzz_1e21_V_per_m2": -4.5, "asymmetry": 0.19}, "Sn": {"Vzz_1e21_V_per_m2": -4.13, "asymmetry": 0.67}, "Sb": {"Vzz_1e21_V_per_m2": -25.4, "asymmetry": 0.72, "Vzz_axis": "at 86° to its shortest bond (to Sn)", "isotope": "121Sb", "quadrupole_coupling_size_MHz": 334, "highest_NQR_line_MHz": 92.5}, "P": {"Vzz_1e21_V_per_m2": -6.38, "asymmetry": 0.63}}}, "structure": {"cell": {"a": 6.127, "b": 6.263, "c": 12.296}, "sites": [["Cd", "4c", 0, 0.25, 0.1033], ["Sn", "4c", 0, 0.25, 0.6174], ["Sb", "4a", 0.2354, 0, 0.25], ["P", "4b", 0.25, 0.516, 0]], "relaxed_in": "r²SCAN+rVV10", "starting_structure": "a calculated one from the Open Quantum Materials Database"}, "ground_state": {"method": "r²SCAN+rVV10", "program": "dft", "energy_above_hull_meV_per_atom": 44, "magnetic_order": "none"}, "notes_on_the_results": {"notes": ["By Löwdin's projections, Sb's p orbital along the axis of Vzz holds 1.58 electrons, and the two across it 1.14 each on average. These counts move charge from anions to cations, so they compare only between sites with like neighbours, and to about 0.03 electron. In our tests such counts followed large changes of a gradient, but not always those of about 10%.", "The remaining notes are on the crystal's structure and ground state.", "In r²SCAN+rVV10, a gap as narrow as this crystal's is often half the real one, or less."]}, "run_times": {"this_property": ["r²SCAN+rVV10 single point with electric field gradients, 2 runs (8 atoms): 21 s (864 k-points) and 42 s (2,000 k-points) on 16 vCPUs (AMD EPYC).", "r²SCAN+rVV10 single point (8 atoms, 432 k-points): 12 s on 16 vCPUs (AMD EPYC).", "Together these used 20 vCPU-minutes."]}}